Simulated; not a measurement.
{"formula": "VPt6Zn", "space_group": "P4/mmm", "property": "orbital make-up of the electronic states", "method": {"name": "r²SCAN, with Löwdin's projections of the states", "program": "our DFT code", "known_error": "In our tests on 61 crystals, our DFT code and VASP agreed within 0.05 eV on a centre and 1 point on a share nine times in ten, but another choice of orbitals often changes a share by 10 to 60% of itself, and typically moves a centre by 0.1 eV, or by 0.3 for an early metal's d and 0.7 for a metal's p."}, "notes": ["Our DFT code projects the states on free atoms' orbitals, made orthogonal by Löwdin's method, and our own script averages over energy, so counts and shares are approximate.", "A shell's centre is the mean energy of the middle 80% of its filled states, over all its element's atoms, and its marks are the means around their 10% and 90% points. Its count includes its share of the bonds, so a formally empty shell has one too.", "In our tests against measurement (in arXiv:1505.05245 and arXiv:2007.11150), r²SCAN put the d states of Zn and Cd 1.6 to 3.2 eV too high.", "Energies are from the Fermi level, and states are counted down to −12 eV, or −17 for V 3d and Zn 3d. A shell may have gaps between its marks, so its centre is a mean and needn't be a level. Weight in a distant band can pull a mark far out, and the centre too.", "Densities of states are of both spins, and are converged to about 5%, except beside narrow peaks and in dips. Those at the Fermi level are averaged over about 0.1 eV, so beside a steep edge they take in its tail.", "The rest of the states lies in shells that aren't named, such as most elements' outer s, or in no orbital, as between the atoms. Most metals' empty p shells aren't projected on, so their neighbours' counts and shares take in part of that weight.", "These states are calculated without spin–orbit coupling, which would split Pt 5d.", "The remaining notes are on the crystal's structure and ground state.", "r²SCAN can give a metal moments that are too large, or that the real one lacks, and can choose the wrong order."], "caution": "The crystal's structure or ground state is in some doubt; see the notes after the results.", "values": {"filled_shells": {"V 3d": {"electrons_per_atom": 3.7, "centre_eV": -2.39, "lower_mark_eV": -5.8, "upper_mark_eV": -0.3}, "Pt 5d": {"electrons_per_atom": 9.0, "centre_eV": -3.67, "lower_mark_eV": -6.2, "upper_mark_eV": -1.2}, "Zn 3d": {"electrons_per_atom": 10.0, "centre_eV": -7.21, "lower_mark_eV": -7.6, "upper_mark_eV": -5.9}}, "states_at_the_fermi_level_per_eV_per_atom": 0.79, "mean_states_per_eV_per_atom_in_ranges_from_the_fermi_level": {"−1.5 to 0 eV": 0.82, "−0.3 to 0 eV": 0.8, "0 to 0.3 eV": 0.66, "0 to 1.5 eV": 0.61}, "shares_at_the_fermi_level_percent": {"Pt 5d": 76, "V 3d": 17, "the rest": 7}, "states_at_the_fermi_level_per_eV_per_atom_of_its_element": {"V 3d": 1.08, "Pt 5d": 0.79, "Zn 3d": 0.006}}, "structure": {"cell": {"a": 3.895, "c": 7.763}, "sites": [["V", "1a", 0, 0, 0], ["Pt", "1c", 0.5, 0.5, 0], ["Pt", "1d", 0.5, 0.5, 0.5], ["Pt", "4i", 0, 0.5, 0.2458], ["Zn", "1b", 0, 0, 0.5]], "relaxed_in": "r²SCAN", "starting_structure": "a calculated one from the Alexandria database"}, "ground_state": {"method": "r²SCAN", "program": "our DFT code", "energy_above_hull_meV_per_atom": 0, "magnetic_order": "antiferromagnetic", "kind_of_order_is_decided_in_this_method": false}, "notes_on_the_results": {"notes": ["Within 1.5 eV of the Fermi level the density of states, per eV and atom and averaged over about 0.1 eV, is highest (1.06) at the lower end of that range. Within 1.5 eV of the Fermi level it is lowest (0.33) at +0.65 eV.", "The remaining notes are on the crystal's structure and ground state.", "The magnetic order is undecided, since the lowest states are too close to rank with confidence."]}, "run_times": {"this_property": ["Our DFT code, r²SCAN single point with density of states (16 atoms, 243 k-points, 1,445-point k-mesh for the density of states, spin-polarised): 49 s on 16 vCPUs (AMD EPYC)."]}}